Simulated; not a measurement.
{"series": "The residual resistivity of CuAl (space group C2/m) with vacancies on sites of Al", "what_changes": "their number", "about": "These values are gathered from the members' own records, and the series may have further members that aren't given here. A pair of members is compared in the methods that have both. The methods disagree on it if two put it in opposite orders, each by more than any stated margin, and it's otherwise too close to tell if one is within that margin. Signs are counted likewise. A percentage is null where the mean size is within the margin. Agreement between methods doesn't show that they're right.", "quantities": [{"quantity": "the residual resistivity, in µΩ·cm", "methods_and_checks": ["The Kubo–Greenwood formula on plane-wave DFT in VASP, with our own extrapolation from an added scattering rate η to none, in three random supercells of about 200 sites, with their atoms at rest after relaxations by a learned potential and then PBEsol. The cells' scatter leaves a value unsure by several per cent or more, in all the methods alike, so close members' order is unsure. We didn't calculate whether a crystal would hold so much disorder. We compared about 680 of our results with about 3 defects for each 100 sites, in PBEsol, with the dilute limit by another method and program, which they needn't match exactly. In hosts with ample carriers, about 530 defects with no spin gave a median of 0.99 times that limit, with four fifths between 0.78 and 1.22 times, and all between 0.3 and 2.5. Another 70 weak scatterers, whose limit is under 5 µΩ·cm, gave 0.8 to 2.3 times, and 34 that were run with spin 0.2 to 1.9. In semimetals and other hosts with few carriers, 46 gave 0.1 to 3.3 times. That leaves out the cases that we call unresolved and ten whose guests lay in another place, and no larger amount was compared. The functionals share these errors, so their spread is no bound on them. This method narrowly passed its lab check on crystals. r²SCAN (or PBEsol, for three with moments) was off by a factor of 1.32 on average, where our limit for passing is 1.35, against the measured residual resistivities of 21 crystals with 2 to 26% of vacancies or solutes. It gave 0.6 to 1.3 times the measured value, but 3.5 times for one nitride whose perfect crystal is unstable. It put in the right order all ten pairs that differ only in amount, and whose measured values differ by over 20%. None had interstitials or exchanged atoms, and none was of NiAl, TiN, Ru, Mo, Rh or Ir."], "members": [{"member": "3.0 for each 100 of all its sites, which is 6% of its Al sites", "note": "These vacancies began as plain ones. In our other runs a lone one on some or all of those sites is only metastable, as it's lower once an atom of the other element has moved into it. We didn't calculate that form's resistivity.", "r²SCAN": 24.5, "PBEsol": 22.6, "LDA": 22.4}, {"member": "6.0 for each 100 of all its sites, which is 12% of its Al sites", "note": "These vacancies began as plain ones. In our other runs a lone one on some or all of those sites is only metastable, as it's lower once an atom of the other element has moved into it. We didn't calculate that form's resistivity.", "r²SCAN": 42.7, "PBEsol": 39.8, "LDA": 39.6}, {"member": "12.0 for each 100 of all its sites, which is 24% of its Al sites", "note": "In the relaxation up to 72% of a cell's atoms on sites moved by over 0.6 Å, so the lattice has partly rebuilt itself, and the name says only how it began. A cell changed its shape by 10%, which a film's surroundings might not allow. A relaxation stopped early, with forces of up to 0.24 eV/Å and pressures of up to 0.5 GPa.", "r²SCAN": 51.3, "PBEsol": 47.8, "LDA": 46.5}], "agreement": {"margin": 2.0, "all methods": {"on_each_member's_sign": {"agree": 3, "disagree": 0}, "on_each_pair's_order": {"agree": 3, "disagree": 0}}, "PBEsol against r²SCAN": {"on_each_member's_sign": {"agree": 3, "disagree": 0}, "on_each_pair's_order": {"agree": 3, "disagree": 0}, "mean_difference": -2.77, "mean_absolute_difference_as_percent_of_the_mean_size": 7.0, "mean_absolute_difference_in_changes_between_members_as_percent_of_their_mean_size": 6.0}, "LDA against r²SCAN": {"on_each_member's_sign": {"agree": 3, "disagree": 0}, "on_each_pair's_order": {"agree": 3, "disagree": 0}, "mean_difference": -3.33, "mean_absolute_difference_as_percent_of_the_mean_size": 8.4, "mean_absolute_difference_in_changes_between_members_as_percent_of_their_mean_size": 10.1}}}]}